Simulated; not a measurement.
{"formula": "Sr3Ir2In2", "space_group": "Pbcm", "property": "Bader charges", "method": {"name": "r²SCAN, with Bader's analysis of the density", "program": "our DFT code", "known_error": "In our tests on over 100 crystals, our DFT code's and VASP's mean charges of an element differed by 0.01 e in the median, and by about 0.3 e at most, in perchlorates, where our DFT code's match a calculation with all the electrons."}, "notes": ["Sites are numbered by element in the order of the structure's list, and are given only where an element's atoms differ by 0.05 e or more.", "A Bader charge is not an oxidation state: in a salt it's usually smaller, and in an alloy it also counts how the atoms share the space.", "Our own script averages the atoms' charges, and gives any maximum of the density on a bond between two like atoms of a non-metal or metalloid to those atoms.", "Electrons between the atoms, as in an electride, count as an atom's unless the density has a maximum there.", "The values leave out spin–orbit coupling."], "structure": {"cell": {"a": 6.189, "b": 8.397, "c": 14.712}, "sites": [["Sr", "4d", 0.1231, 0.2509, 0.25], ["Sr", "8e", 0.3508, 0.6011, 0.0924], ["Ir", "8e", 0.1416, 0.5302, 0.5929], ["In", "4c", 0.1089, 0.25, 0], ["In", "4d", 0.3485, 0.9054, 0.25]], "relaxed_in": "r²SCAN", "starting_structure": "a calculated one from the Alexandria database"}, "values": {"mean_charges_e": {"Sr": 1.3, "Ir": -1.65, "In": -0.3}, "charges_of_unlike_sites_e": {"In1": 0.08, "In2": -0.68}, "mean_basin_volumes_Å3": {"Sr": 20.8, "Ir": 33.4, "In": 31.0}}, "ground_state": {"method": "r²SCAN", "program": "our DFT code", "energy_above_hull_meV_per_atom": 44, "magnetic_order": "none"}, "run_times": {"this_property": ["Our DFT code, r²SCAN single point with Bader charges (28 atoms, 120 k-points): 68 s on 16 vCPUs (Intel Xeon)."]}}